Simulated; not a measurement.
{"formula": "Sr2NiCu3As4", "space_group": "P-4m2", "property": "optical response and colour of a metal", "method": {"name": "r²SCAN", "program": "dft", "known_error": "In our tests on 21 metals, its reflectance near 633 nm missed the measured one by 4 percentage points in the median, but by 19 to 28 in copper, TiN and AuAl₂, and in an earlier test by 38 in VN."}, "notes": ["The spectrum is that of independent particles, without local fields or spin–orbit coupling. The free electrons' damping isn't calculated, but taken as 0.1 eV. The transitions between bands are smeared by 0.1 eV, and their lifetimes, which would smooth peaks and dips, are left out.", "A reflectance is a flat surface's at normal incidence, and the colour is that of its mirror reflection in daylight. They and ε are means over polarisations. The film is free-standing and has that mean ε, and the sunlight is AM1.5G. The sphere is far smaller than the wavelength, and a value for a range is a mean over photon energy. The dip is the lowest clear local minimum from 390 to 750 nm, and its place is only rough.", "r²SCAN puts the filled d bands of Cu too high, so any transitions from them begin too low, in a true metal by some tenths of an eV.", "The lowest plasmon is taken as the first energy at which ε₁ rises through zero with an ε₂ under 2, or under 5 if that zero is sharp. The strongest peak of energy loss can lie far higher."], "structure": {"cell": {"a": 4.306, "c": 9.853}, "sites": [["Sr", "2g", 0, 0.5, 0.2457], ["Ni", "1a", 0, 0, 0], ["Cu", "1b", 0.5, 0.5, 0], ["Cu", "2g", 0, 0.5, 0.6255], ["As", "1c", 0.5, 0.5, 0.5], ["As", "1d", 0, 0, 0.5], ["As", "2g", 0, 0.5, 0.8759]], "relaxed_in": "r²SCAN", "starting_structure": "a calculated one from the Alexandria database"}, "values": {"unscreened_plasma_energy_of_free_electrons_eV": 4.42, "least_unscreened_plasma_energy_over_polarisations_eV": 2.65, "polarisation_of_plasmon_and_onset": "across c", "lowest_plasmon_eV": 2.24, "interband_onset_eV": null, "width_of_clear_window_above_plasmon_eV": 0.0, "reflectance_percent": {"450 nm": 36, "550 nm": 26, "633 nm": 51, "650 nm": 53}, "permittivity_at_633_nm": {"ε1": -1.6, "ε2": 4.9}, "dip_in_reflectance": {"wavelength_nm": 540, "reflectance_percent": 25}, "interband_ε2": {"0.5 eV": 78, "0.75 eV": 49, "1 eV": 17, "1.25 eV": 8.0, "1.5 eV": 7.9, "2 eV": 4.6, "3 eV": 10, "5 eV": 9.1}, "plasmonic_quality_−ε1/ε2_at_633_nm": 0.33, "colour_CIELAB": {"L*": 66, "a*": 21, "b*": -1, "C*": 21}, "sunlight_absorbed_by_an_opaque_piece_percent": 44, "daylight_through_a_10_nm_film_percent": 60, "width_of_hyperbolic_range_eV": 0.29, "absorption_of_a_small_sphere_in_water_um2_per_um3": {"400 to 700 nm": 22, "700 to 1350 nm": 8.6}, "mean_interband_ε2_from_800_to_2500_nm": 29}, "ground_state": {"method": "r²SCAN", "program": "dft", "energy_above_hull_meV_per_atom": 50, "magnetic_order": "none"}, "notes_on_the_results": {"notes": ["The free electrons' plasma energy is 4.42 eV (5.1 across c and 2.7 along c). The plasmon is given for light polarised across c, where the crystal conducts best. With the transitions between bands, the lowest plasmon lies at 2.24 eV, where that polarisation's ε₁ rises through zero and ε₂, with the free electrons' part, is 3.6. With such a loss a zero counts only if its width is under a fifth of its energy, and this one's width is 0.28 eV, which depends on the assumed damping. By axis, the lowest plasmons are: 2.24 eV across c and none under 8 eV (a zero at 1.42 eV is too damped) along c.", "Up to 8 eV, the mean ε₂ of the transitions between bands has local peaks of 10 at 2.9 eV and 7.7 at 6.6 eV. For light polarised across c, the ε₂ of the transitions between bands is already over 1 at 0.3 eV, the lowest energy that is looked at, so no onset is given. It is over 1 at the plasmon, so no clear window, in which it would stay under 1, opens there.", "At 633 nm, by axis, ε is −5.9 + 5.0i across c and 7.0 + 4.8i along c. Depending on the polarisation, it reflects 64% across c and 26% along c, a contrast of 38 points.", "Between 0.5 and 5 eV, a small sphere of it in water absorbs with its most prominent peak at 2.13 eV, where its cross-section for each volume is 41 μm² per μm³ and ε is −2.8 + 3.8i for the polarisation that absorbs most. By 5 eV that cross-section has risen further, to 52. The sphere's plasmon needs ε₁ near −3.5 and a small ε₂.", "From 1.75 eV to 2.04 eV the crystal is hyperbolic: ε₁ is negative for one polarisation and positive for another, and in both larger in size than ε₂. The loss matters least at 1.84 eV, where ε is −8.4 + 6.0i across c and 5.5 + 3.9i along c. Its lower end is set by the positive ε₁, and just beyond it ε is 3.8 + 4.0i along c. Its upper end is set by the negative ε₁, and just beyond it ε is −4.3 + 4.4i across c."]}, "run_times": {"this_property": ["r²SCAN single point with independent-particle optics (10 atoms, 294 k-points, 147-point k-mesh for the optics, 148 bands, k·p interpolation between the k-points): 1.8 min on 4 vCPUs (AMD EPYC)."]}}